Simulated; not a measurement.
{"formula": "Mn15Si26", "space_group": "I-42d", "property": "a calculation that gave no result", "of": "relaxed structure and ground state", "method": {"name": "r²SCAN0", "program": "dft", "in_general": "The crystal is relaxed with density functional theory in a plane-wave PAW code, using r²SCAN0, a hybrid of r²SCAN with a quarter of exact exchange, with spin. DFT starts from a learned potential's guess (PET-MAD or PET-OMat) where that lies near the starting structure, and from the starting structure too where the guess goes far. A few collinear magnetic orders are tried wherever a moment survives, and the relaxation keeps the starting symmetry unless such an order lowers it. All this is at 0 K, for perfectly ordered crystals, without zero-point energy, spin–orbit coupling, a Hubbard U or long-range dispersion forces. Here r²SCAN relaxes each crystal first and searches its magnetic orders. r²SCAN0 then relaxes it again on a coarser k-mesh, and its energy is corrected to the usual mesh by the change that r²SCAN shows between the two. In HSE06, where we tested it, that leaves an error of about 2 meV per atom in an insulator, and up to 20 in a metal. Where both functionals give a crystal no moments and a gap of over 0.15 eV, and r²SCAN shows that the coarser mesh displaces its structure, that is corrected in the same way."}, "notes": ["Its times may leave out other runs that it had begun."], "structure": {"relaxed_in": null, "starting_structure": "a measured one from the Crystallography Open Database", "before_relaxation": {"space_group": "I-42d", "cell": {"a": 5.531, "c": 65.311}, "sites": [["Mn", "4a", 0, 0, 0], ["Mn", "8c", 0, 0, 0.0653], ["Mn", "8c", 0, 0, 0.133], ["Mn", "8c", 0, 0, 0.1996], ["Mn", "8c", 0, 0, 0.2669], ["Mn", "8c", 0, 0, 0.3326], ["Mn", "8c", 0, 0, 0.4013], ["Mn", "8c", 0, 0, 0.4644], ["Si", "8d", 0.3479, 0.25, 0.125], ["Si", "16e", 0.1485, 0.6811, 0.2189], ["Si", "16e", 0.1523, 0.2256, 0.8937], ["Si", "16e", 0.1555, 0.7161, 0.4881], ["Si", "16e", 0.1566, 0.1657, 0.432], ["Si", "16e", 0.1591, 0.1878, 0.1652], ["Si", "16e", 0.1642, 0.6833, 0.952]]}}, "notes_on_the_results": {"notes": ["It was stopped before it finished."]}, "run_times": {"this_calculation": ["The learned potential PET-OMat, first guess at the structure, which DFT may not use (82 atoms): 13 s on 4 vCPUs (AMD EPYC).", "r²SCAN single point, with its SCF unconverged, 52 runs (82 atoms, spin-polarised): from 12 min (25 k-points) to 2.2 h (49 k-points, light settings) on 16 vCPUs, summing to 43 h.", "r²SCAN single point, 58 runs (82 atoms, spin-polarised): from 11 min to 79 min (both of those: 49 k-points, light settings) on 32 vCPUs, summing to 32 h.", "r²SCAN single point, 27 runs (82 atoms, 49 k-points, spin-polarised, light settings): 8.0 min to 2.3 h each on 16 vCPUs, summing to 17 h.", "r²SCAN relaxation, 4 runs (82 atoms): from 72 s (49 k-points, 5 steps) to 26 min (49 k-points, spin-polarised, 9 steps) on 16 vCPUs (AMD EPYC), summing to 40 min.", "r²SCAN single point, 17 runs (82 atoms): from 57 s (49 k-points, light settings) to 11 min (121 k-points, spin-polarised) on 16 vCPUs, summing to 79 min.", "r²SCAN relaxation, with its SCF unconverged, 2 runs (82 atoms, 49 k-points, spin-polarised): 60 min and 80 min (3 steps) on 16 vCPUs.", "r²SCAN relaxation, with its SCF unconverged (82 atoms, 49 k-points, spin-polarised, 7 steps): 13 h on 32 vCPUs (Intel Xeon).", "r²SCAN relaxation (82 atoms, 49 k-points, spin-polarised, 19 steps): 6.7 h on 16 vCPUs (AMD EPYC).", "r²SCAN relaxation (82 atoms, 49 k-points, spin-polarised, 9 steps): 10 h on 32 vCPUs (Intel Xeon).", "r²SCAN0 single point (82 atoms, 9 k-points, spin-polarised): 6.8 min on 32 vCPUs (AMD EPYC).", "r²SCAN0 single point, with its SCF unconverged, 3 runs (82 atoms, 9 k-points, spin-polarised): 9.2 to 21 min each on 32 vCPUs (AMD EPYC), summing to 46 min.", "r²SCAN0 single point, 3 runs (82 atoms, 9 k-points): from 41 min to 3.4 h (both of those: spin-polarised) on 32 vCPUs (AMD EPYC), summing to 5.1 h.", "r²SCAN0 relaxation, unfinished (82 atoms, 9 k-points, spin-polarised): 10 h on 32 vCPUs (AMD EPYC).", "Together these used 3420 vCPU-hours."]}}